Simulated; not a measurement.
{"formula": "BiMg2VO6", "space_group": "Pnma", "property": "the electronic and static permittivities, Born charges and optical vibrations at Γ", "method": {"name": "the dielectric response, starting from the crystal as relaxed in B3LYP", "program": "our DFT code", "run_in": "B3LYP", "by_quantity": ["birefringence: B3LYP, of the electrons alone, at long wavelengths; in size", "refractive index: B3LYP, of the electrons alone, at long wavelengths"], "in_general": "Perturbation theory gives the electronic permittivity and, except in most magnets, the Born charges. Where it can't take the ground state's functional, another stands in. Harmonic vibrations give the ions' part. Against measurements, r²SCAN's electronic permittivity was typically 5% off (HSE06's 2%), at worst 31% high or 66% low, and the top frequency 3%. Across 120 crystals, r²SCAN's static permittivity was typically 4% off below 20, and 21% above. Our DFT code gives the electrons' response and force constants. A repeat uses VASP. Our own scripts take slopes where runs give only forces or Berry phases, impose symmetry and sum rules, find the modes, and apply Gonze and Lee's formulas.", "caveats": ["Our DFT code calculated the response to a field and the vibrations at Γ by perturbation theory in B3LYP, for the relaxed crystal. The force constants come from a coarser k-mesh than usual, and are corrected by the change that r²SCAN shows between the two. The field's k-mesh was a little too coarse. So the response is corrected by two thirds of the change that r²SCAN shows from that mesh to a converged one, since HSE06's electronic permittivity changed by about that share in our tests.", "Those differ slightly, which adds to the error of any difference between the runs, and can by itself fail a check."]}, "values": {"electronic_permittivity": 3.53, "static_permittivity": 11.5, "refractive_index": 1.878, "birefringence": 0.153, "lowest_optical_vibration_at_Γ_in_cm⁻¹": 33, "highest_vibration_at_Γ_without_the_longitudinal_shift_in_cm⁻¹": 990, "highest_vibration_at_Γ_with_the_longitudinal_shift_in_cm⁻¹": 990}, "structure": {"cell": {"a": 12.498, "b": 5.485, "c": 7.951}, "sites": [["Bi", "4c", 0.0897, 0.25, 0.0073], ["Mg", "4c", 0.4066, 0.25, 0.1886], ["Mg", "4c", 0.4121, 0.25, 0.8041], ["V", "4c", 0.1993, 0.25, 0.4887], ["O", "4c", 0.2672, 0.25, 0.3068], ["O", "4c", 0.2866, 0.25, 0.6496], ["O", "8d", 0.0042, 0.5013, 0.8294], ["O", "8d", 0.1194, 0.5082, 0.4957]], "relaxed_in": "B3LYP", "starting_structure": "a calculated one from the Materials Project"}, "notes_on_the_results": {"notes": ["Our DFT code calculated the response to a field and the vibrations at Γ by perturbation theory in B3LYP, for the relaxed crystal. The force constants come from a coarser k-mesh than usual, and are corrected by the change that r²SCAN shows between the two. The field's k-mesh was a little too coarse. So the response is corrected by two thirds of the change that r²SCAN shows from that mesh to a converged one, since HSE06's electronic permittivity changed by about that share in our tests. Uncorrected, its mean is 3.51.", "Electronic permittivity ε∞, with the ions held: 3.36 along a, 3.90 along b and 3.32 along c, with a mean of 3.53. Well below the gap and above the vibrations, the mean gives a refractive index of 1.878, and the birefringence is 0.153.", "Born charges in e, as means over directions, with their range over an element's sites: Bi +3.33, Mg +2.38, V +3.53, O −2.06 to −1.71.", "Static permittivity, with the ions free and the cell held: 7.46 along a, 16.8 along b and 10.1 along c, with a mean of 11.5. Of the 7.93 that the ions add to the mean, 1.85 comes from the vibration at 68 cm⁻¹ (kinetic energy 39% Bi, 36% O and 19% V), 0.91 from that at 304 cm⁻¹ (87% O and 11% Mg) and 0.78 from that at 398 cm⁻¹ (73% O and 24% Mg). The lowest vibration that adds 0.1 or more is at 68 cm⁻¹ (73% Bi and 22% O), and adds 0.49. The polar vibrations' mean frequency, weighted by what each adds and taken over inverse squares, is 108 cm⁻¹.", "Optical vibrations at Γ, without the longitudinal shift, run from 33 to 990 cm⁻¹, and number 117. The lowest one's kinetic energy is 53% O, 29% Bi and 14% V, and the highest one's 79% O and 19% V. With the field that a long polar wave brings, the polar vibrations reach 984 cm⁻¹ at most, so the highest frequency is still the 990 of one that isn't polar."]}, "run_times": {"this_calculation": ["Our DFT code, B3LYP DFPT Γ-point phonons with their ground state (40 atoms, 8 k-points): 45 min on 32 vCPUs (AMD EPYC).", "Our DFT code, r²SCAN DFPT Γ-point phonons with their ground state, 2 runs (40 atoms): 51 s (8 k-points) and 4.2 min (24 k-points) on 16 vCPUs.", "Our DFT code, B3LYP single point (40 atoms, 6 k-points): 36 s on 16 vCPUs (AMD EPYC).", "Our DFT code, B3LYP DFPT permittivity and Born charges with their ground state (40 atoms, 6 k-points): 7.1 min on 16 vCPUs (AMD EPYC).", "Our DFT code, r²SCAN DFPT permittivity and Born charges with their ground state (40 atoms, 6 k-points): 1.8 min on 16 vCPUs (AMD EPYC).", "Our DFT code, r²SCAN DFPT permittivity and Born charges with their ground state (40 atoms, 24 k-points, further k-points of its own for the field's response): 40 s on 16 vCPUs (AMD EPYC).", "Together these used 28 vCPU-hours."]}}